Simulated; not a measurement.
{"formula": "BaSr3Ge2", "space_group": "Pmc2_1", "property": "band gap under pressure", "method": {"name": "r²SCAN, from cells of slightly less and more volume with the shape and atoms relaxed, at 0 K", "program": "dft", "known_error": "In our tests of r²SCAN on nine mostly stiff crystals without moments, the gap's dE/d ln V was on average 1.0 eV from the measured one and its dE/dP 7 meV per GPa, though a soft crystal's error per GPa can be many times that."}, "caution": "Some of these results are doubtful; see the notes after them.", "structure": {"cell": {"a": 5.222, "b": 9.624, "c": 8.385}, "sites": [["Ba", "2a", 0, 0.076, 0], ["Sr", "2a", 0, 0.3323, 0.3714], ["Sr", "2b", 0.5, 0.1735, 0.6665], ["Sr", "2b", 0.5, 0.4254, 0.0426], ["Ge", "2a", 0, 0.3538, 0.7575], ["Ge", "2b", 0.5, 0.1523, 0.2777]], "relaxed_in": "r²SCAN", "starting_structure": "a calculated one from the Alexandria database"}, "values": {"gap_slope_with_pressure_meV_per_GPa": -33.6, "gap_slope_with_log_volume_eV": 0.97, "least_direct_gap_slope_with_log_volume_eV": 0.97, "hydrostatic_bulk_modulus_GPa": 28.8}, "ground_state": {"method": "r²SCAN", "program": "dft", "energy_above_hull_meV_per_atom": 4, "band_gap_eV": 0.37, "magnetic_order": "none"}, "notes_on_the_results": {"notes": ["With 1% less and more volume (steps of 0.01 in ln V), and the shape and atoms relaxed, the pressure changes by +0.29 and −0.28 GPa, which is a bulk modulus of 28.8 GPa. Each 1% of volume changes a by 0.32%, b by 0.27% and c by 0.42%.", "The r²SCAN gap changes by −10 meV when squeezed and by +9 meV when stretched, so dE/d ln V is 0.97 eV and dE/dP is −33.6 meV per GPa.", "The gap stays direct, so the least direct gap has nearly the same slope.", "A slope of under 1 eV in the volume is within the method's error, so even its sign is unsure.", "The remaining notes are on the crystal's structure and ground state.", "In r²SCAN, a gap as narrow as this crystal's is often half the real one, or less."]}, "run_times": {"this_property": ["r²SCAN relaxation in a fixed cell, 6 runs (12 atoms, 90 k-points): from 14 s (1 step) to 36 s (4 steps) on 16 vCPUs (AMD EPYC), summing to 2.5 min.", "r²SCAN single point with band energies, 3 runs (12 atoms, bands at 52 k-points): from 18 s (60 k-points) to 23 s (48 k-points) on 16 vCPUs (AMD EPYC), summing to 61 s.", "Together these used 56 vCPU-minutes."]}}